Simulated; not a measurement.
{"formula": "GeI2", "space_group": "P-3m1", "property": "an insulator's quasiparticle gap, as photoemission measures it", "method": {"name": "G₀W₀, starting from the crystal as relaxed in r²SCAN+rVV10", "program": "dft", "settings": {"start": "HSE06"}, "as_run": ["G₀W₀ from HSE06, by the DFT code, on the structure that r²SCAN+rVV10 relaxed in the DFT code, with the screening's full dependence on frequency and without spin–orbit coupling or phonons."], "by_quantity": ["band gap, least direct gap: G₀W₀ from HSE06"], "in_general": "One step of many-body perturbation theory corrects a starting functional's band edges for screened exchange and correlation. Excitons, phonons and spin–orbit coupling, which usually lower absorption edges, are left out. Started from r²SCAN it averaged 0.1 eV above 24 simple solids' measured gaps, and started from HSE06 0.3, scattering by 0.2. From r²SCAN, shallow filled d levels left gaps too narrow, by 1.4 eV in CuCl and 0.5 in ZnO, probably partly because our basis is incomplete. The DFT code calculates the quasiparticle levels. Our own scripts extrapolate them in plane waves and k-points, interpolate the corrections onto the crystal's denser bands, and for heavy atoms may estimate spin–orbit coupling from its effect in r²SCAN."}, "notes": ["G₀W₀ from HSE06, by the DFT code, on the structure that r²SCAN+rVV10 relaxed in the DFT code, with the screening's full dependence on frequency and without spin–orbit coupling or phonons."], "caution": "Some of these results are doubtful; see the notes after them.", "structure": {"cell": {"a": 4.223, "c": 6.895}, "sites": [["Ge", "1a", 0, 0, 0], ["I", "2d", "1/3", "2/3", 0.2534]], "relaxed_in": "r²SCAN+rVV10", "starting_structure": "a calculated one from the Materials Cloud three-dimensional crystals database, as copied in the data set Massive Atomic Diversity"}, "values": {"band_gap_by_G₀W₀_from_HSE06_in_eV": 2.96, "least_direct_gap_by_G₀W₀_from_HSE06_in_eV": 3.0, "excess_of_the_least_direct_gap_over_the_band_gap_by_G₀W₀_from_HSE06_in_eV": 0.04}, "notes_on_the_results": {"notes": ["Band gap by G₀W₀: 2.96 eV, indirect, from a point near k = (0.11, 0.01, 0.41) to A. At their nearest, the two edges' k-points lie 0.21 Å⁻¹ apart. The least direct gap is 3.00 eV, at A. Here k is in the reciprocal axes of the conventional cell.", "In HSE06, G₀W₀'s two edge states lie 2.58 eV apart. With bare exact exchange in place of HSE06's exchange and correlation they would lie 7.5 eV apart, so screening takes back 4.5 eV. The quasiparticles' weights Z are 0.79 at the top and 0.80 at the bottom.", "Convergence: 72 k-points, with the screening and the empty bands cut off at 100 eV, give an unconverged 2.91 eV. Extrapolating the mesh, from 24 and 72 points, changes that by −0.01 eV. Extrapolating the basis, by runs with harder PAW files and cutoffs of up to 260 eV on a coarser mesh, from r²SCAN, and by a remainder that is fitted to higher cutoffs in small cells, changes it by +0.06 eV. An edge lies between the mesh's points, where the correction is interpolated. The numerical error is about ±0.06 eV, mostly from the basis.", "Spin–orbit coupling narrows r²SCAN's gap by 0.14 eV."], "on_the_method": {"caveats": ["An edge lies between the mesh's points, where the correction is interpolated. The numerical error is about ±0.06 eV, mostly from the basis."], "uncertainty_of_the_calculation": {"band gap": "0.06 eV"}}}, "run_times": {"this_calculation": ["G₀W₀@HSE06 quasiparticle energies with their ground state, 2 runs (3 atoms, 266 bands, 100 eV screening cutoff): 16 s (24 k-points) and 30 s (72 k-points) on 4 vCPUs (AMD EPYC).", "G₀W₀@r²SCAN quasiparticle energies with their ground state, 4 runs (3 atoms, 2×2×2 k-mesh): from 4 s (266 bands, 100 eV screening cutoff) to 24 s (1,038 bands, 260 eV screening cutoff) on 4 vCPUs (AMD EPYC), summing to 46 s.", "r²SCAN+rVV10 single point with band energies (3 atoms, 144 k-points, bands at 10 k-points): 4 s on 4 vCPUs (AMD EPYC).", "r²SCAN single point, 2 runs (3 atoms): 5 s (144 k-points) and 5 s (450 k-points) on 4 vCPUs (AMD EPYC).", "r²SCAN single point with band energies, 5 runs (3 atoms, 144 k-points): from 4 s (bands at 70 k-points) to 5 s (bands at 15 k-points) on 4 vCPUs (AMD EPYC), summing to 21 s.", "r²SCAN+SOC single point with band energies (3 atoms, 144 k-points, with a search for the band edges over many further k-points): 23 s on 4 vCPUs (Intel Xeon).", "Together these used 10 vCPU-minutes."]}}